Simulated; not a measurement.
{"formula": "Ba2ZnSbAs", "space_group": "P2_1/m", "property": "effective masses", "method": {"name": "r²SCAN+rVV10 without spin–orbit coupling or phonons, as the bare bands' conductivity masses, averaged over each edge's carriers at 300 K", "program": "The DFT code and BoltzTraP2 26.3.1", "known_error": "In our tests against HSE06 with spin–orbit coupling, r²SCAN's mean masses were 8% off for the electrons of 12 semiconductors and 13% off for the holes of nine, which were mostly too light."}, "notes": ["A carrier's mass is the harmonic mean over directions.", "The distance to the next band is the least at one k-point, among the states within 0.1 eV of the edge.", "Spin–orbit coupling on its heavy atoms can change the masses markedly.", "The remaining notes are on the crystal's structure and ground state.", "Without spin–orbit coupling, a narrow gap in r²SCAN+rVV10 of a compound of Sb, Te, Hg or Tl can be too wide as well as too narrow."], "structure": {"cell": {"a": 7.793, "b": 4.619, "c": 10, "beta": 106.35}, "sites": [["Ba", "2e", 0.195, 0.25, 0.3997], ["Ba", "2e", 0.2378, 0.25, 0.965], ["Zn", "2e", 0.5135, 0.25, 0.7354], ["Sb", "2e", 0.6757, 0.25, 0.305], ["As", "2e", 0.8265, 0.25, 0.8266]], "relaxed_in": "r²SCAN+rVV10", "starting_structure": "a calculated one from the Alexandria database"}, "values": {"electron_mass_mₑ": 0.44, "electron_masses_by_direction_mₑ": {"along b": 0.26, "at 15° from the normal to the bc plane": 0.59, "at 15° from c": 0.75}, "electron_density_of_states_mass_mₑ": 0.89, "effective_density_of_conduction_states_at_300_K_per_cm3": 2.1e+19, "conduction_bottom_at": "Γ", "distance_to_the_next_conduction_band_eV": 0.0, "hole_mass_mₑ": 0.25, "hole_masses_by_direction_mₑ": {"along b": 0.11, "at 8° from c": 0.54, "at 8° from the normal to the bc plane": 1.6}, "hole_density_of_states_mass_mₑ": 0.42, "effective_density_of_valence_states_at_300_K_per_cm3": 6.8e+18, "valence_top_at": "Γ", "distance_to_the_next_valence_band_eV": 0.39}, "ground_state": {"method": "r²SCAN+rVV10", "program": "dft", "energy_above_hull_meV_per_atom": 38, "magnetic_order": "none"}, "run_times": {"this_property": ["r²SCAN+rVV10 single point with band energies, 6 runs (10 atoms, 72 k-points): from 9 s (bands at 49 k-points) to 28 s (bands at 320 k-points) on 16 vCPUs, summing to 2.0 min.", "BoltzTraP2, band interpolation and Boltzmann transport (10 atoms, 4 bands, 789 irreducible k-points): 26 s on 4 vCPUs (AMD EPYC).", "Together these used 34 vCPU-minutes."]}}